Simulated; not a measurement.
{"formula": "RuO2", "space_group": "P4_2/mnm", "property": "the optical frequencies, with the atoms that move in each", "method": {"name": "lattice dynamics at Γ, starting from the crystal as relaxed in rev-vdW-DF2", "program": "VASP 6.6.1", "run_in": "rev-vdW-DF2", "as_run": ["VASP calculated the vibrations at Γ from displacements in rev-vdW-DF2, for the relaxed crystal."], "in_general": "The harmonic frequencies at the zone centre of the primitive cell are calculated in the ground state's own method and magnetic order, for a metal or an insulator. They leave out the longitudinal shift, anharmonicity and the rest of the zone, so they can't show that a crystal is stable. Against 15 or more crystals' measurements, r²SCAN's and HSE06's highest frequency was typically 2 or 3% off, more if soft. Our DFT code gives the force constants, or VASP the forces on displaced atoms, from which our own scripts take them. The scripts impose the crystal's symmetry and the acoustic sum rule, and find the modes."}, "notes": ["VASP calculated the vibrations at Γ from displacements in rev-vdW-DF2, for the relaxed crystal."], "structure": {"cell": {"a": 4.493, "c": 3.118}, "sites": [["Ru", "2a", 0, 0, 0], ["O", "4f", 0.3059, 0.3059, 0]], "relaxed_in": "rev-vdW-DF2", "starting_structure": "a measured one from the Crystallography Open Database"}, "values": {"lowest_optical_vibration_at_Γ_in_cm⁻¹": 172, "highest_vibration_at_Γ_without_the_longitudinal_shift_in_cm⁻¹": 701}, "notes_on_the_results": {"notes": ["Optical vibrations at Γ in cm⁻¹, each with the element that has the largest share of its kinetic energy: 172 (100% O), 187 (92% Ru), 282 (×2, 97% Ru), 411 (100% O), 424 (×2, 83% O), 499 (×2, 100% O), 552 (76% O), 585 (92% O), 617 (100% O), 634 (×2, 90% O), 701 (100% O).", "Each element's frequency in cm⁻¹, if one of its atoms moved in every primitive cell, all in step, with the other atoms held, as a root mean square over sites and directions: Ru 267 and O 512. That leaves out the forces between an atom and its own copies, the nearest 3.1 Å away, so an atom that moved alone could be far faster. The root mean square of all the frequencies at Γ, with the three acoustic ones as zero, is 446 cm⁻¹."]}, "run_times": {"this_calculation": ["VASP, rev-vdW-DF2 forces in one displaced cell for Γ phonons, 5 runs (6 atoms, 1,408 k-points): 2.0 to 4.4 min each on 16 vCPUs, summing to 13 min."]}}